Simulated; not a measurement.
{"formula": "CdBr2", "space_group": "R-3m", "property": "lattice thermal conductivity", "of": {"temperature_K": 600}, "method": {"name": "the phonons' Boltzmann equation with three-phonon, four-phonon and isotope scattering, and wave-like tunnelling between branches, on forces from r²SCAN+rVV10", "program": "The DFT code, phono3py 4.13 and FourPhonon 1.3, with our own scripts for the force constants", "known_error": "In our tests near 300 K, some in PBEsol, crystals that were too anharmonic for this method or had imaginary modes came out at 0.3 to 4 times the measured value."}, "notes": ["Wavevectors q are in the reciprocal axes of the conventional cell.", "The remaining notes are on the crystal's structure and ground state.", "The gap of a halide in r²SCAN+rVV10 is typically 25 to 35% too narrow, by our tests."], "caution": "Some of these results are doubtful; see the notes after them.", "values": {"conductivity_W_per_m_K": null}, "structure": {"cell": {"a": 3.981, "c": 18.869}, "sites": [["Cd", "3a", 0, 0, 0], ["Br", "6c", 0, 0, 0.2503]], "relaxed_in": "r²SCAN+rVV10", "starting_structure": "a calculated one from the Materials Project"}, "ground_state": {"method": "r²SCAN+rVV10", "program": "dft", "energy_above_hull_meV_per_atom": 0, "magnetic_order": "none"}, "notes_on_the_results": {"notes": ["The conductivity isn't settled, since in displacements as large as thermal motion's at 600 K the cubic forces are 35.1% of the harmonic ones, and we trust force constants of the lattice at rest only up to 30%. The fitted force constants give no imaginary phonon.", "Its phonons' widths are on average 10.0% of their frequencies, where we trust this perturbation theory only up to 8%. The solution itself came to 0.94 W/(m K), as a mean over directions. That and the figures below may be far off, and count as no values. In our tests, crystals that were too anharmonic mostly came out at 0.4 to 0.9 times their measured conductivities, but CuI at 4 times. The force constants were fitted to the forces in 96 randomly displaced supercells, with Born charges found by perturbation theory with r²SCAN.", "By direction, the solution came to 1.20 W/(m K) in the plane of a and b, and 0.41 along c. Across weak bonds the value is the least sure: in three layered crystals, other random supercells moved it by 11 to 24%, and the ratio of the best direction to the worst by up to 37%.", "The heat capacity is 1.43 MJ/(m³ K). In displacements as large as classical thermal motion's, the cubic forces are 35% of the harmonic ones. The strongest bonds set that figure, which says little of a loosely held atom. Over all the modes, most of which carry little heat, the phonons' widths are on average 10.0% of their frequencies. Four-phonon collisions make 19% of the scattering of those that carry the heat.", "Half of the heat is carried by phonons below 33 cm⁻¹, and nine tenths below 85, in a spectrum that reaches 184. Half is carried by free paths of over 7.5 nm, in modes that hold 2.2% of the heat capacity. Half is carried by phonons that are faster than 1.6 km/s, and half by those that live longer than 3.9 ps. These medians follow whichever modes still carry the heat, so more scattering can raise them. Those figures are of the mean over directions. In the worst one, half of the heat is carried by modes that hold 0.16% of the heat capacity, and the carriers' velocities have a median component that way of 1.1 km/s, and their lifetimes a median of 16 ps. In the best, those are 1.7%, 1.4 km/s and 3.3 ps.", "By frequency, in steps of 20 cm⁻¹ from zero, the shares of the heat are 30, 27, 22, 11, 4 and 3%, with 4% above 120. By branch, counted from the lowest at each wavevector, the first 6 carry 18, 33, 38, 3, 4 and 1%, and the other 3 together 3%.", "These are the 8 modes with the largest shares of the heat on this mesh of 5,415 wavevectors, each with its number of equivalent wavevectors, its frequency, speed and lifetime, and their joint share: branch 3 at q = (1/19, 0, 0), ×6, 16 cm⁻¹, 3.1 km/s, 29 ps, 3.9%; branch 3 at q = (0, 1/19, 1/5), ×6, 18 cm⁻¹, 3.0 km/s, 23 ps, 2.3%; branch 3 at q = (0, 0, 1/5), ×2, 8 cm⁻¹, 2.2 km/s, 150 ps, 2.2%; branch 3 at q = (1/19, 0, 1/5), ×6, 16 cm⁻¹, 2.9 km/s, 22 ps, 2.1%; branch 2 at q = (1/19, 0, 0), ×6, 9 cm⁻¹, 1.8 km/s, 40 ps, 1.7%; branch 1 at q = (1/19, 0, 1/5), ×6, 9 cm⁻¹, 1.6 km/s, 47 ps, 1.2%; branch 2 at q = (1/19, 0, 1/5), ×6, 10 cm⁻¹, 1.7 km/s, 36 ps, 1.1%; branch 1 at q = (0, 1/19, 1/5), ×6, 8 cm⁻¹, 1.6 km/s, 40 ps, 1.1%. The modes nearest Γ also stand for the longer waves that the mesh misses, so their shares, and those of the lowest frequencies, depend on the mesh. The four-phonon rates are sampled at random, so the lifetime and share of a mode that is scattered mostly that way can be far off.", "It would be 22% higher without four-phonon scattering, the same with one isotope of each element, and 3% lower by relaxation times, which treat every collision as resisting the flow. Tunnelling between modes gives 13% of it, or 0.12 W/(m K), which is left out of the shares of the heat above. Our own correction for the longest sound waves, which phono3py's mesh samples poorly, gives 6% of the conductivity. In grains of 100 nm, whose walls scatter every phonon, it is 0.81 W/(m K), or 86% as much. That includes 0.12 W/(m K) of tunnelling, which was calculated again with the walls' scattering added to the modes' widths. Of the heat in those grains, tunnelling aside, half is carried below 40 cm⁻¹ and nine tenths below 91, and the lowest three branches carry 87%. With tunnelling, the conductivity within such a grain is 1.06 W/(m K) along a, 1.06 along b and 0.31 along c. Tunnelling isn't calculated again for the mean values without four-phonon scattering and with one isotope of each element, but is held at 0.12 W/(m K).", "By the fitted force constants, the lowest optical mode at Γ is 81 cm⁻¹, moving the atoms mostly perpendicular to c, with 100% of its kinetic energy on Br; and the lowest mode of the waves that double the cell, at q = (0, 0, 3/2), is 19 cm⁻¹, moving the atoms mostly perpendicular to c, with 56% of its kinetic energy on Br and 44% on Cd. Under 40 cm⁻¹ the fit can be off by tens of cm⁻¹, and can hide a weak instability. A mode can be low because its atoms are heavy, so these shares needn't show which atom is held most loosely.", "At 600 K its phonons are strongly damped. Heat then also shifts their frequencies, which is left out, and can change the value by a third or more.", "A separate calculation of its harmonic spectrum, by frozen waves, found no imaginary mode at its own wavevectors."]}, "run_times": {"this_property": ["Drawing of randomly displaced supercells: 1 s on 4 vCPUs (Intel Xeon).", "r²SCAN+rVV10 single point, 84 runs: from 8 s (21 atoms, 4 k-points) to 21 s (27 atoms, 2×2×2 k-mesh) on 4 vCPUs (AMD EPYC), summing to 18 min.", "r²SCAN+rVV10 single point, 16 runs: from 6 s to 11 s (both of those: 30 atoms, 2×2×2 k-mesh) on 16 vCPUs, summing to 2.2 min.", "r²SCAN DFPT permittivity and Born charges with their ground state (3 atoms, 108 k-points, further k-points of its own for the field's response): 12 s on 4 vCPUs (Intel Xeon).", "phono3py and FourPhonon, phonon Boltzmann transport with three-phonon scattering and randomly sampled four-phonon processes, after a fit of force constants to given forces (3 atoms, 5,415 three-phonon q-points): 4.5 min on 16 vCPUs (AMD EPYC).", "Together these used 3.0 vCPU-hours."]}}